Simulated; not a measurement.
{"material": "amorphous SiO₂/largely crystalline HfO₂ with an oxide layer of 50% Ge and 50% Ho", "family": "dipole layers between amorphous silica and largely crystalline hafnia", "design": {"dopant": "Ho", "codopant": "Ge", "share": 50}, "added_cations_1e14_per_cm2": {"Ge": 3.63, "Ho": 3.63}, "method": "Learned potentials made this structure. NEP89 quenched the two films, and PET-MAD relaxed them, and then, with every mass set to 25 u, melted the middle of the stack at 5000 K, held it at 3200 K for 4.5 ps, cooled it to 1400 K in 9 ps and then to 100 K, and relaxed it. r²SCAN in our DFT code at 500 eV (PAW, Γ point, dipole correction) then relaxed it for up to 12 steps, towards 0.12 eV/Å. Atoms tagged 0 stayed where the potentials put them, and those tagged 2 moved as one body. The undoped stacks' and crystalline oxides' values were calculated beforehand in our DFT code, with the same PAW files. A threshold shift is the vacuum step of a blank, which is the same stack with a layer of HfO₂, less this stack's. The learned potential is poor for open 4f shells, so it melted Y in place of Ho, and only the DFT relaxation tells the two apart. There Ho is trivalent, with its 4f electrons held in the core, so their levels are left out of the gap.", "check_against_measurements": "This method missed its check: for six elements, differences between mean shifts were 0.32 V off, where 0.25 was allowed and predicting no change gives 0.44. That supports a large change's direction, and not its size. The other quantities are unchecked. No measured shift was compared for Ge. No measured shift was compared for Ho.", "limits": "There is no silicon channel, gate metal or fixed charge, and the layer was put at the interface by hand. The potentials have no explicit long-range electrostatics. PET-MAD's energies favour large dipoles more than r²SCAN's do, so it probably exaggerates differences between layers. The slab's free faces can set its gap. The melt's height is fixed by an assumed volume for each oxide, which the added thickness mostly repeats.", "note": "This is one small glass. Its step scatters from glass to glass by 0.6 to 1.2 V, depending on the layer, so only the mean of many is a prediction. A state's shares are as our DFT code divides it among the atoms, and another division would give other shares.", "caution": "Some of these results are doubtful; see the notes after them.", "zero_of_the_shifts": "The blank only adds HfO₂ to HfO₂, which should shift nothing, yet its vacuum step lies 0.26 ± 0.05 V from that of the stack with no layer, for an unknown cause. So the zero of these shifts is unsure by about that much, and those from the blank were mostly more negative than the measured ones. This layer's mean shift is negative from the blank and positive from the stack with no layer, so the calculation doesn't show which way it moves a threshold.", "threshold_shift_of_all_cells_V": {"mean": -0.225, "standard_error": 0.069, "cells": 126, "mean_from_the_stack_with_no_layer": 0.033}, "r2SCAN": {"vacuum_step_hafnia_less_silica_eV": -1.243, "slab_gap_eV": 4.302, "highest_filled_state_shares": {"Si": 0.04, "O": 0.95, "Hf": 0.0, "Ge": 0.0, "Ho": 0.0}, "lowest_empty_state_shares": {"Si": 0.0, "O": 0.4, "Hf": 0.6, "Ge": 0.0, "Ho": 0.0}, "threshold_shift_V": -0.176, "largest_force_left_eV_per_angstrom": 0.098, "dopants": {"Ge": {"effective_coordination_number": 3.92, "oxygen_bond_angstrom": 1.75, "share_of_its_oxygens_on_Si": 0.6, "share_of_its_oxygens_on_Hf": 0.2}, "Ho": {"effective_coordination_number": 5.94, "oxygen_bond_angstrom": 2.28, "share_of_its_oxygens_on_Si": 0.43, "share_of_its_oxygens_on_Hf": 0.62}}, "Si_O_Si_bridges": 39, "oxygens_on_one_Si": 18, "O_O_bonds": 0}, "structure_from_the_learned_potentials": {"cell_angstrom": [10.5, 10.5, 29.0], "elements": "Si O O Si Si Si Si O O Si Si O Si O O O O O O Si O O Si O O O O Si O Si O Si O O O O O O Si O O O Si O Si O Si Si O Si O Si Si O O Si O O O O O O O Si O Si O O O O O O O O O Hf Hf Hf O O O Hf O Hf O Hf O Hf Hf Hf O O O Hf O O Hf Hf O O Hf Hf O O O Hf O O Hf O O Hf O O O O O Hf Hf O O Hf O O Hf O O Hf Hf O O O O O O O O O O O Hf O O O Ge O Ge O O O Ho Ho O Ho O O O O Ge O O Ge Ho O O O", "tags": "0001100000110101011101100110010111110111010011111000110111100100101010101212122222122221221121121121212111221112112121221122122221112112112111221111111111111111111111", "positions_angstrom": [[0.76, 0.581, 5.832], [4.452, 4.374, 7.998], [8.65, 3.185, 6.721], [1.829, 3.563, 13.124], [9.028, 5.692, 9.884], [4.683, 7.5, 6.531], [5.706, 1.906, 5.924], [0.191, 9.733, 6.538], [2.17, 0.05, 5.179], [8.631, 1.666, 6.132], [2.857, 6.437, 12.064], [3.71, 6.801, 10.687], [9.533, 9.768, 7.681], [7.378, 5.358, 15.985], [4.379, 6.017, 5.918], [8.855, 4.983, 11.355], [1.183, 1.844, 6.757], [1.272, 1.221, 10.136], [0.31, 9.393, 11.376], [7.667, 0.52, 14.904], [5.341, 3.475, 5.659], [5.694, 10.117, 9.303], [7.66, 6.944, 16.409], [3.704, 10.429, 7.434], [3.813, 7.754, 7.887], [4.97, 9.459, 11.875], [10.085, 6.933, 10.092], [9.352, 4.511, 7.324], [2.787, 3.875, 6.021], [9.392, 4.683, 12.859], [4.206, 8.718, 5.541], [10.174, 10.442, 16.497], [10.147, 9.991, 9.112], [6.486, 6.455, 13.585], [8.942, 10.165, 15.527], [6.324, 10.213, 14.705], [7.197, 1.58, 5.381], [7.681, 6.493, 9.252], [3.189, 4.411, 9.008], [3.686, 7.009, 13.344], [8.646, 0.603, 7.374], [2.292, 3.33, 14.648], [1.56, 3.396, 6.968], [2.054, 3.38, 8.513], [3.023, 7.245, 9.223], [0.178, 3.675, 12.98], [0.695, 7.955, 10.713], [6.021, 10.175, 10.926], [8.176, 4.04, 13.814], [7.62, 7.162, 7.68], [9.89, 1.242, 5.138], [4.726, 0.668, 8.464], [7.984, 0.654, 11.884], [3.454, 3.785, 10.453], [8.622, 8.436, 7.677], [0.049, 0.237, 10.475], [1.436, 7.171, 11.908], [3.927, 1.323, 9.704], [5.388, 3.888, 14.771], [9.582, 4.357, 8.92], [0.354, 4.46, 6.689], [1.813, 8.253, 9.541], [4.675, 0.869, 5.204], [4.265, 4.461, 6.373], [9.34, 1.096, 11.119], [3.661, 10.243, 5.809], [2.409, 5.806, 8.814], [8.454, 5.859, 7.096], [10.182, 6.946, 18.298], [5.608, 1.663, 7.541], [8.233, 1.002, 13.44], [6.298, 7.531, 6.793], [2.397, 5.14, 19.854], [6.597, 1.627, 23.859], [10.132, 8.656, 20.186], [5.159, 1.626, 22.334], [3.785, 3.614, 15.939], [10.415, 5.122, 22.329], [6.271, 10.375, 22.047], [9.042, 5.12, 23.798], [3.746, 6.882, 21.854], [10.409, 1.626, 22.331], [10.062, 3.435, 18.276], [5.157, 8.627, 22.339], [3.744, 10.379, 21.851], [7.744, 10.374, 23.432], [9.004, 3.366, 21.846], [3.494, 6.919, 19.714], [7.747, 6.874, 23.432], [7.748, 3.371, 23.43], [4.596, 9.994, 18.002], [4.785, 3.733, 17.964], [3.786, 8.631, 23.811], [0.903, 5.227, 18.411], [7.608, 5.137, 20.053], [8.997, 6.876, 21.847], [3.54, 10.434, 19.761], [8.547, 10.365, 19.715], [1.345, 8.626, 23.859], [10.196, 5.159, 20.149], [2.494, 6.876, 23.436], [8.664, 3.344, 19.773], [6.28, 3.374, 22.038], [7.22, 10.263, 18.125], [7.599, 1.65, 19.807], [3.54, 3.395, 19.665], [1.031, 3.374, 22.038], [6.603, 5.122, 23.859], [0.908, 1.796, 18.564], [6.481, 8.005, 16.285], [4.976, 6.798, 18.342], [2.496, 3.374, 23.433], [7.463, 3.553, 18.015], [2.341, 1.766, 20.012], [1.024, 6.876, 22.046], [4.891, 8.68, 20.178], [1.022, 10.377, 22.045], [8.827, 6.876, 19.784], [2.492, 10.377, 23.435], [9.038, 8.626, 23.802], [7.58, 6.714, 18.059], [6.103, 8.601, 18.362], [3.787, 1.626, 23.808], [3.753, 3.372, 21.85], [6.17, 5.129, 18.607], [6.272, 6.877, 22.048], [1.351, 5.123, 23.859], [10.408, 8.627, 22.331], [5.164, 5.123, 22.335], [2.467, 4.936, 12.528], [9.896, 10.25, 18.15], [2.366, 8.66, 19.956], [8.994, 10.377, 21.845], [4.922, 5.029, 20.219], [4.84, 1.629, 19.967], [6.598, 8.625, 23.862], [10.125, 1.609, 20.141], [7.538, 9.595, 11.469], [1.345, 1.629, 23.86], [7.568, 8.523, 19.884], [0.916, 8.612, 18.524], [2.123, 6.965, 18.112], [3.791, 5.125, 23.804], [9.038, 1.621, 23.804], [2.683, 2.154, 10.577], [0.918, 9.408, 16.396], [3.045, 7.005, 15.051], [1.341, 7.281, 14.901], [2.049, 0.041, 18.28], [3.846, 8.528, 15.35], [3.151, 10.31, 16.337], [8.985, 3.365, 16.296], [4.171, 1.683, 16.384], [5.574, 8.459, 13.732], [9.798, 6.067, 13.585], [2.128, 3.408, 17.978], [0.077, 5.06, 16.289], [9.081, 7.416, 15.828], [6.681, 4.953, 14.339], [6.56, 1.235, 11.286], [7.511, 1.781, 15.94], [10.382, 6.42, 15.193], [6.091, 1.62, 17.839], [3.465, 5.628, 15.966], [2.378, 2.266, 12.298], [0.132, 1.52, 16.508]]}, "structure_after_r2SCAN": {"cell_angstrom": [10.5, 10.5, 29.0], "elements": "Si O O Si Si Si Si O O Si Si O Si O O O O O O Si O O Si O O O O Si O Si O Si O O O O O O Si O O O Si O Si O Si Si O Si O Si Si O O Si O O O O O O O Si O Si O O O O O O O O O Hf Hf Hf O O O Hf O Hf O Hf O Hf Hf Hf O O O Hf O O Hf Hf O O Hf Hf O O O Hf O O Hf O O Hf O O O O O Hf Hf O O Hf O O Hf O O Hf Hf O O O O O O O O O O O Hf O O O Ge O Ge O O O Ho Ho O Ho O O O O Ge O O Ge Ho O O O", "tags": "0001100000110101011101100110010111110111010011111000110111100100101010101212122222122221221121121121212111221112112121221122122221112112112111221111111111111111111111", "positions_angstrom": [[0.76, 0.581, 5.832], [4.452, 4.374, 7.998], [8.65, 3.185, 6.721], [1.967, 3.846, 13.12], [9.05, 5.73, 9.832], [4.683, 7.5, 6.531], [5.706, 1.906, 5.924], [0.191, 9.733, 6.538], [2.17, 0.05, 5.179], [8.631, 1.666, 6.132], [3.071, 6.631, 12.029], [3.884, 6.942, 10.625], [9.533, 9.768, 7.681], [7.362, 6.148, 15.868], [4.379, 6.017, 5.918], [8.868, 5.089, 11.318], [1.183, 1.844, 6.757], [1.337, 1.175, 10.25], [0.295, 9.358, 11.361], [7.712, 1.272, 14.702], [5.341, 3.475, 5.659], [5.702, 10.162, 9.334], [7.798, 7.741, 16.067], [3.704, 10.429, 7.434], [3.813, 7.754, 7.887], [4.763, 10.084, 11.925], [10.136, 6.947, 10.016], [9.352, 4.511, 7.324], [2.787, 3.875, 6.021], [9.527, 5.106, 12.789], [4.206, 8.718, 5.541], [10.332, 11.234, 16.145], [10.215, 9.994, 9.079], [6.718, 7.126, 13.403], [9.037, 10.924, 15.253], [6.329, 11.004, 14.548], [7.197, 1.58, 5.381], [7.684, 6.517, 9.244], [3.196, 4.402, 9.02], [3.84, 7.432, 13.214], [8.646, 0.603, 7.374], [2.407, 3.601, 14.643], [1.56, 3.396, 6.968], [2.054, 3.38, 8.513], [3.062, 7.272, 9.225], [0.327, 4.132, 12.994], [0.742, 7.953, 10.665], [5.902, 10.546, 10.933], [8.34, 4.673, 13.874], [7.62, 7.162, 7.68], [9.89, 1.242, 5.138], [4.726, 0.668, 8.464], [7.937, 1.012, 11.771], [3.476, 3.784, 10.459], [8.622, 8.436, 7.677], [0.075, 0.21, 10.468], [1.568, 7.153, 11.788], [3.928, 1.358, 9.69], [5.445, 4.64, 14.552], [9.582, 4.357, 8.92], [0.354, 4.46, 6.689], [1.849, 8.29, 9.501], [4.675, 0.869, 5.204], [4.265, 4.461, 6.373], [9.336, 1.094, 10.984], [3.661, 10.243, 5.809], [2.437, 5.814, 8.9], [8.454, 5.859, 7.096], [10.442, 7.794, 17.879], [5.608, 1.663, 7.541], [8.204, 1.707, 13.194], [6.298, 7.531, 6.793], [2.679, 5.974, 19.441], [6.892, 2.474, 23.493], [10.421, 9.484, 19.825], [5.454, 2.473, 21.968], [3.888, 4.304, 15.8], [10.71, 5.968, 21.963], [6.566, 11.222, 21.681], [9.337, 5.967, 23.432], [4.04, 7.728, 21.488], [10.704, 2.472, 21.965], [10.361, 4.277, 17.962], [5.452, 9.474, 21.973], [4.038, 11.226, 21.485], [8.039, 11.221, 23.066], [9.298, 4.212, 21.48], [3.763, 7.766, 19.349], [8.042, 7.72, 23.066], [8.043, 4.217, 23.064], [4.811, 10.758, 17.655], [5.058, 4.558, 17.659], [4.081, 9.478, 23.445], [1.17, 6.087, 18.012], [7.908, 5.992, 19.662], [9.292, 7.722, 21.481], [3.786, 11.275, 19.388], [8.803, 11.191, 19.385], [1.64, 9.473, 23.493], [10.502, 6.043, 19.776], [2.789, 7.722, 23.07], [8.943, 4.172, 19.431], [6.575, 4.221, 21.672], [7.447, 11.097, 17.824], [7.882, 2.481, 19.513], [3.824, 4.238, 19.333], [1.326, 4.22, 21.672], [6.898, 5.969, 23.493], [1.177, 2.627, 18.198], [6.639, 8.811, 15.919], [5.235, 7.618, 17.988], [2.791, 4.22, 23.067], [7.73, 4.325, 17.713], [2.607, 2.604, 19.645], [1.318, 7.722, 21.68], [5.165, 9.512, 19.827], [1.316, 11.223, 21.679], [9.12, 7.73, 19.414], [2.787, 11.224, 23.069], [9.333, 9.472, 23.436], [7.832, 7.644, 17.722], [6.359, 9.436, 18.055], [4.082, 2.473, 23.442], [4.048, 4.219, 21.484], [6.465, 5.962, 18.224], [6.567, 7.723, 21.682], [1.646, 5.97, 23.493], [10.703, 9.473, 21.965], [5.458, 5.97, 21.969], [2.816, 5.126, 12.57], [10.11, 11.002, 17.794], [2.632, 9.526, 19.595], [9.289, 11.223, 21.479], [5.216, 5.87, 19.861], [5.116, 2.458, 19.626], [6.893, 9.472, 23.496], [10.411, 2.42, 19.773], [7.312, 9.948, 11.756], [1.64, 2.476, 23.494], [7.839, 9.358, 19.582], [1.18, 9.468, 18.154], [2.388, 7.842, 17.764], [4.086, 5.971, 23.438], [9.332, 2.467, 23.438], [2.715, 2.167, 10.646], [1.132, 10.279, 15.995], [3.11, 7.69, 14.846], [1.43, 8.045, 14.555], [2.302, 0.886, 17.876], [3.968, 9.181, 15.109], [3.445, 11.112, 15.955], [9.206, 4.065, 16.028], [4.476, 2.446, 16.229], [5.754, 9.106, 13.64], [9.931, 6.601, 13.236], [2.419, 4.205, 17.592], [0.214, 5.815, 15.946], [9.174, 8.12, 15.353], [6.79, 5.636, 14.198], [6.603, 1.569, 10.986], [7.645, 2.557, 15.696], [10.503, 7.125, 14.805], [6.327, 2.452, 17.572], [3.333, 6.273, 15.78], [2.34, 2.45, 12.342], [0.195, 2.334, 16.202]]}, "notes_on_the_results": {"known_limit": "Where our DFT code holds a lanthanide's 4f shell in the core, it uses pslibrary's PAW files with an added f projector. That projector was set by agreement with VASP, so a repeat in VASP isn't wholly independent. "}, "run_times": ["melt and quench of 2 cells with the learned potential PET-MAD, 64 runs (166 atoms): 2,345 to 5,804 s each on 4 vCPUs (AMD EPYC, Intel Xeon).", "r²SCAN relaxation in our DFT code, 127 runs (166 atoms): 104 to 1,293 s each on 16 vCPUs (AMD EPYC, Intel Xeon).", "HSE06 single point in our DFT code, 4 runs (166 atoms): 643 to 992 s each on 16 vCPUs (AMD EPYC)."]}